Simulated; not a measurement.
{"formula": "Cu6ZnGe", "space_group": "P-6m2", "property": "electric field gradients and quadrupole couplings", "method": {"name": "r²SCAN", "program": "dft", "known_error": "In our tests on 74 crystals, 83 quadrupole couplings of various elements lay typically 10% from the measured ones, and within 25% four times in five, though small ones can be far off."}, "notes": ["The gradients are for atoms at rest. Vzz is the tensor's principal value of largest size. A coupling is the size of eQVzz/h, for the isotope's tabulated quadrupole moment Q (Stone, IAEA, INDC(NDS)-0833, 2021). A site's number counts its element's sites in the structure's order."], "caution": "Some of these results are doubtful; see the notes after them.", "structure": {"cell": {"a": 5.157, "c": 4.2}, "sites": [["Cu", "3j", 0.5018, 0.4982, 0], ["Cu", "3k", 0.8326, 0.1674, 0.5], ["Zn", "1a", 0, 0, 0], ["Ge", "1d", "1/3", "2/3", 0.5]], "relaxed_in": "r²SCAN", "starting_structure": "a calculated one from the Alexandria database"}, "values": {"sites": {"Cu1": {"Vzz_1e21_V_per_m2": -0.78, "asymmetry": 0.0, "Vzz_axis": "at right angles to c", "isotope": "63Cu", "quadrupole_coupling_size_MHz": 4.13, "highest_NQR_line_MHz": 2.06}, "Cu2": {"Vzz_1e21_V_per_m2": 1.67, "asymmetry": 0.87, "Vzz_axis": "at right angles to c (towards a neighbouring Ge)", "isotope": "63Cu", "quadrupole_coupling_size_MHz": 8.88, "highest_NQR_line_MHz": 4.97}, "Zn": {"Vzz_1e21_V_per_m2": -0.61, "asymmetry": 0.0, "isotope": "67Zn", "quadrupole_coupling_size_MHz": 1.79, "highest_NQR_line_MHz": 0.538}, "Ge": {"Vzz_1e21_V_per_m2": -0.77, "asymmetry": 0.0, "isotope": "73Ge", "quadrupole_coupling_size_MHz": 3.63, "highest_NQR_line_MHz": 0.605}}}, "ground_state": {"method": "r²SCAN", "program": "dft", "energy_above_hull_meV_per_atom": 10, "magnetic_order": "none"}, "notes_on_the_results": {"notes": ["At Cu2, a coarser mesh of k-points changes the gradient by 7%.", "By Löwdin's projections, Cu1's d orbitals hold 9.78 electrons, and dxy + dx²−y² − (dxz + dyz)/2 − dz² is 0.00, with z along the axis of Vzz; Cu2's d orbitals hold 9.78 electrons, and dxy + dx²−y² − (dxz + dyz)/2 − dz² is +0.04, with z along the axis of Vzz. These counts move charge from anions to cations, so they compare only between sites with like neighbours, and to about 0.03 electron. A positive imbalance makes Vzz more positive, but uneven p orbitals, which aren't counted, often outweigh it.", "At Zn and Ge, a coarser mesh of k-points may change the gradient by up to a quarter, or by 0.04 × 10²¹ V/m² where it is small.", "Where the asymmetry is near 1, Vzz's sign and axis say little."]}, "run_times": {"this_property": ["r²SCAN single point with electric field gradients (8 atoms, 5,120 k-points): 32 s on 16 vCPUs (AMD EPYC).", "r²SCAN single point with electric field gradients (8 atoms, 2,205 k-points): 47 s on 4 vCPUs (AMD EPYC).", "r²SCAN single point (8 atoms, 1,200 k-points): 40 s on 4 vCPUs (AMD EPYC).", "Together these used 14 vCPU-minutes."]}}